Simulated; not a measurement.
{"formula": "Ba3Nb6Si4O26", "space_group": "P-62m", "property": "spin–orbit splittings at the band edges", "method": {"name": "r²SCAN with spin–orbit coupling", "program": "dft", "known_error": "In our tests on 11 semiconductors with no atom heavier than tellurium, r²SCAN's split-off energies were typically 5% under the measured ones (in Carrier and Wei, arXiv:cond-mat/0403409), while its gaps are usually too narrow, and its spin splittings have had only one test against measurement (Sakano et al., arXiv:1205.3005)."}, "notes": ["The bands, and so the gap, were made self-consistent with spin–orbit coupling, with no atom moved.", "Coordinates of k are in the reciprocal axes of the conventional cell.", "The remaining notes are on the crystal's structure and ground state.", "The gap in r²SCAN is typically 20 to 30% too narrow, by our tests."], "structure": {"cell": {"a": 9.05, "c": 7.713}, "sites": [["Ba", "3f", 0.3978, 0, 0], ["Nb", "6i", 0.7619, 0, 0.2565], ["Si", "4h", "1/3", "2/3", 0.2924], ["O", "2d", "1/3", "2/3", 0.5], ["O", "3f", 0.7746, 0, 0], ["O", "3g", 0.7156, 0, 0.5], ["O", "6i", 0.1772, 0, 0.2703], ["O", "12l", 0.1837, 0.696, 0.2138]], "relaxed_in": "r²SCAN", "starting_structure": "a measured one from the Crystallography Open Database"}, "values": {"r²SCAN_gap_without_the_coupling_eV": 2.92, "r²SCAN_gap_with_the_coupling_eV": 2.92, "valence_top_at": "near k = (0.33, 0, 0)", "conduction_bottom_at": "Γ", "valence_spin_splitting_meV": 1, "valence_spin_splitting_coefficient_α_eV_Å": "under 0.05", "conduction_spin_splitting_meV": 0, "conduction_spin_splitting_coefficient_α_eV_Å": "under 0.05"}, "ground_state": {"method": "r²SCAN", "program": "dft", "energy_above_hull_meV_per_atom": 0, "magnetic_order": "none"}, "notes_on_the_results": {"notes": ["Without the coupling, neither edge is a threefold level that lies clear of the other bands, so no split-off energy is given.", "Spins at the valence edge: the band's two branches lie 1.4 meV apart. The edge lies 0.134 Å⁻¹ from M, where time reversal makes them meet, and under 1 meV higher than the band there. Near M they have no splitting that is linear in k, or one with a coefficient under 0.05 eV Å.", "Spins at the conduction edge: the band's two branches lie within 1 meV of each other. Near Γ they have no splitting that is linear in k, or one with a coefficient under 0.05 eV Å."]}, "run_times": {"this_property": ["r²SCAN+SOC single point with band energies (39 atoms, 3×3×3 k-mesh, with a search for the band edges over many further k-points): 1.7 min on 16 vCPUs (AMD EPYC)."]}}